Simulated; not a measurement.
{"step": "Rh(CH2CHCH2)3* → Rh(CH2CHCH2)2* + CH2CHCH2*", "covered_by": "CH2CHCH2*, 5 in the cell, or 3.2 a nm²", "face": "Rh(111)", "about": "Part of a network of reactions for the thermal atomic layer deposition of Rh on itself. The slab was cut from the crystal at rev-vdW-DF2's lattice (a = 3.811 Å), and is 6.6 Å thick, with its lowest 50% of atoms held. In rev-vdW-DF2's tests of this slab with Cl, CO and an adatom, a finer k-mesh than the energies' moved an energy of adsorption by up to 0.01 eV (0.6%), a wider cell (where the site was the same) by 0.04 eV (2.1%), and more held layers by 0.06 eV (3.0%), where the percentages are of those energies' mean size. The clean slab has no moment in rev-vdW-DF2, but r²SCAN+rVV10 has a magnetic state that is 3 meV an atom lower, which isn't used.", "method": "Plane-wave PAW DFT in our DFT code. rev-vdW-DF2 made the structures and vibrations, from starts that learned potentials proposed, and r²SCAN+rVV10, optB88-vdW and RPBE are single points on those structures. optB88-vdW is close kin to rev-vdW-DF2, so their agreement shows little. RPBE has no dispersion, so it binds large fragments too weakly, to the slab and to each other. A star marks what is adsorbed. Energies are electronic, with no zero-point energy unless they say so. PET-MAD ran with D3 dispersion. The slab is Rh100, with its lowest 50 atoms held, in a cell of 1.57 nm² by 27.5 Å, with a dipole correction. Its k-mesh is 2×2 shifted for structures and 3×3 for energies, which are extrapolated from a Gaussian smearing of 0.2 eV. Each energy had a search for lower electronic states. rev-vdW-DF2's also tested for a magnet, and the other methods have spin only where it found one. In a bond or a structure the slab's atoms are marked (s) and the layer's (l), and z is from the slab's highest atom under the layer alone. Atoms count as bonded within 1.22 times the sum of their covalent radii plus 0.1 Å, and hollows of different stacking aren't told apart. Wavenumbers are with the slab held still, so by the reduced mass the stretch of a bond to one of its atoms is too low, by up to about half where that atom is much the lighter. The layer is held still too, so the stretch of a heavy atom's bond to one of its light atoms can be several times too low. The layer's copies are spectators, and whatever the equation names is added to them. Every structure has that same count, which stay whole on the slab but are arranged anew, and its energy is taken against the layer alone, as its own search arranged it, which needn't be the lowest way. What is added can squeeze the spectators into the rest of a small cell, which can cost more than on a wide face at this coverage. Only a metal atom that is added, bare or in a complex, may bond to spectators, and not if one of its ligands is their like. Any other bond to one counts as another species, and so as another step. Whether such a layer would form, or last at a process's temperature, isn't tested here. Each reactant and product is at its lowest found, in a cell of its own with the whole layer. But Rh(CH2CHCH2)3* was sought by landing the free molecule, so a lower form may lie behind a barrier. A path may pass through such a form, and the values still count from the given one.", "the_layer_alone_in_rev-vdW-DF2": {"copies_by_their_bonds": {"C to 1 Rh (×3)": 5}}, "search": "The learned potential PET-MAD began 32 scans, tried tops in 64 further arrangements of the spectators, and refined the lowest. A further search put DFT's top on the clean face among the spectators. DFT tried only the lowest few paths, and a lower one may exist. Moves between sites, of the spectators too, are taken to be faster than the step.", "known_errors": ["Against 15 barriers of small molecules on Ru, Rh, Ir and NiAl, derived from measurements (three are those of functionals that match molecular beams, one of them RPBE), the mean absolute error was 0.41 eV (46% of the mean size) in rev-vdW-DF2, 0.50 (55%) in r²SCAN+rVV10, 0.35 (39%) in optB88-vdW and 0.16 (18%) in RPBE. On average rev-vdW-DF2 put the 7 from the gas 0.56 eV (77%) too low, the 5 splittings on the surface 0.29 eV (31%) too low and the 3 recombinations 0.28 eV (22%) too high. In rev-vdW-DF2, 29 differences between them of over 0.2 eV (0.87 on average) were 58% off, and 86% had the right sign. So rev-vdW-DF2 missed our pass mark (0.2 eV and 25%, with differences under 50% off and 85% right in sign). RPBE met it. Trends between faces are barely tested. No measured case had a halogen, a precursor or a large ligand, or was on Mo or a silicide.", "In all 26 whole reactions that were checked against tabulated enthalpies (of metal halides, carbonyls and RuO₄), all four methods put the way from the gaseous precursor to the film too far uphill, by a mean 1.6 to 1.9 eV a molecule (47% to 57% of the mean size). Their spread doesn't show this error, and how it's shared among the steps is unknown.", "That check is of clean faces. Among spectators only two values were checked, water's binding among O on Ru and CO's barrier to burning among O on Rh (with 0.44 of a layer, against the measured 0.5), and the mean absolute error was 0.18 eV (20% of the mean size) in rev-vdW-DF2, 0.33 (37%) in r²SCAN+rVV10, 0.18 (21%) in optB88-vdW and 0.27 (30%) in RPBE. These are too few for a pass.", "A lower arrangement may exist. A fragment that is no step's reactant has seldom had such a start.", "Of 161 random states and tops on covered faces, a search twice as long from another seed found one lower by over 0.1 eV for 29 (18%), by 1.12 eV at most, and only a higher one for 25. It found one for 1 of the 2 that had none.", "In 14 random cases with no spin in the narrower cells, VASP's r²SCAN+rVV10 gave the saddles' heights over their two ends within 0.008 eV of this program's on average (1.0% of their mean size), and 0.04 eV at worst."], "outcome": "On the lowest proposed path DFT couldn't converge this step's saddle, so the barrier is only an estimate, which may be too high or too low. The top is no stationary point: DFT relaxed it with its reacting coordinates held where PET-MAD's path was highest, and with springs on any other bond within the adsorbate that was about to part. Its distances from the slab were held too, as a first relaxation slid away from that point or was otherwise unsound. ", "top_above_the_reactants_eV": {"clean": {"rev-vdW-DF2": 0.0, "r²SCAN+rVV10": -0.05, "optB88-vdW": 0.02, "RPBE": -0.05}}, "top_above_the_free_molecule_eV": {"clean": {"rev-vdW-DF2": -2.86, "r²SCAN+rVV10": -3.44, "optB88-vdW": -2.82, "RPBE": -0.27}}, "in_rev-vdW-DF2": {"apart": {"Rh(CH2CHCH2)3*": "it lies clear of the slab"}, "at_the_top": {"bonds_to_the_slab_Å": {"C2–Rh(s)": [2.13], "C5–Rh(s)": [2.45, 2.5], "C7–Rh(s)": [2.08]}, "own_bonds_Å": {"C2–C5": 1.44, "C5–C7": 1.46, "Rh1–C10": 2.2, "Rh1–C13": 2.11, "C10–C13": 1.42, "Rh1–C15": 2.23, "C13–C15": 1.41, "Rh1–C18": 2.19, "Rh1–C21": 2.1, "C18–C21": 1.41, "Rh1–C23": 2.14, "C21–C23": 1.43}, "bader_charge_e": -0.05, "bader_charges_e": {"Rh1": 0.42, "C2": -0.13, "C5": -0.14, "C7": -0.08, "C10": -0.1, "C13": -0.1, "C15": -0.12, "C18": -0.12, "C21": -0.07, "C23": -0.07}, "work_function_eV": {"the_layer_alone": 4.11, "with_it": 3.77}, "wavenumbers_cm-1": "37i 19 34 57 69 96 100 124 134 164 188 202 254 321 327 350 364 389 399 405 433 510 522 547 676 691 699 708 727 753 800 848 871 882 894 902 905 906 912 927 943 947 950 1001 1006 1112 1166 1172 1180 1202 1208 1306 1368 1373 1404 1408 1445 1453 1462 1478 2751 2840 2919 2957 2967 3013 3024 3028 3030 3050 3070 3074 3104 3113 3116", "to_the_nearest_spectators_Å": ["H11–H(l) 2.02", "C2–H(l) 2.46", "H17–C(l) 2.55"], "structure_Å": "Rh1 0.00 0.00 4.11; C2 -0.12 1.68 2.06; H3 -0.04 2.66 2.52; H4 -1.05 1.13 2.28; C5 1.12 0.97 1.86; H6 1.11 -0.15 1.82; C7 2.41 1.64 1.93; H8 2.38 2.62 2.41; H9 3.24 1.02 2.30; C10 -1.75 -1.32 4.21; H11 -2.72 -0.84 4.15; H12 -1.61 -1.98 5.07; C13 -0.97 -1.54 3.04; H14 -1.33 -1.23 2.04; C15 0.35 -2.00 3.19; H16 0.63 -2.65 4.03; H17 0.99 -2.07 2.30; C18 1.31 1.53 4.95; H19 1.27 2.54 4.53; H20 2.30 1.05 4.94; C21 0.32 1.11 5.86; H22 -0.51 1.77 6.12; C23 0.29 -0.27 6.20; H24 1.23 -0.82 6.31; H25 -0.54 -0.66 6.79; Rh(s) -0.07 1.91 -0.05; Rh(s) 1.29 -0.39 -0.22; Rh(s) 2.66 1.95 -0.12; H(l) -3.21 -0.13 2.32; H(l) -2.09 3.12 2.30; C(l) 3.50 -2.21 1.88"}}, "notes": ["Rh(CH2CHCH2)3* is bound differently on the clean face (Rh to 3 Rh; C to 1 Rh (×3); C to 2 Rh; H to 1 Rh), so the two faces' values are of unlike states.", "The two faces' tops are bound in unlike ways, so their difference includes a change of path.", "Where a top lies below the reactants or the products, the barrier is only the rise to the higher of those.", "In RPBE the reactant lies above the free molecule at this structure, so barriers and rates from that state mean little there."], "doubts": ["Some of these results are doubtful; see the notes after them."], "notes_on_the_results": {"doubts": ["On PET-MAD 8 of 64 starts of Rh(CH2CHCH2)3* on the clean face broke up, so it may split as it lands. Its state is only the lowest that stayed whole."]}, "run_times": ["a search for a fragment's layers with the learned potential PET-MAD (196 atoms): 5,579 s on 16 vCPUs (Intel Xeon).", "anneals by molecular dynamics, and relaxations with a learned potential, and not DFT (140 atoms): 64 s on one shared H100.", "relaxations with a learned potential, and not DFT (140 atoms): 1 s on one shared H100.", "rev-vdW-DF2 relaxation of a slab in our DFT code, 4 runs (140 atoms): 199 to 664 s each on 16 vCPUs (AMD EPYC, Intel Xeon).", "rev-vdW-DF2 single point on a slab in our DFT code, with a search for lower electronic states, 4 runs (140 to 165 atoms): 89 to 4,077 s each on 16 vCPUs (AMD EPYC, Intel Xeon).", "a search for a fragment's poses with the learned potential PET-MAD (125 atoms): 641 s on 16 vCPUs (AMD EPYC).", "a search for a step's saddles with the learned potential PET-MAD, 3 runs (125 to 165 atoms): 3,179 to 6,976 s each on 16 vCPUs (AMD EPYC, Intel Xeon).", "a search for a fragment's poses among spectators with the learned potential PET-MAD (165 atoms): 1,133 s on 16 vCPUs (Intel Xeon).", "rev-vdW-DF2 search for a saddle and its ends in our DFT code, with the learned potential PET-MAD choosing the steps, 4 runs (165 atoms): 1,236 to 21,387 s each on 16 vCPUs (AMD EPYC, Intel Xeon).", "r²SCAN+rVV10 single point on a slab in our DFT code, with a search for lower electronic states, 2 runs (140 to 165 atoms): 431 to 522 s each on 16 vCPUs (AMD EPYC).", "optB88-vdW single point on a slab in our DFT code, with a search for lower electronic states, 2 runs (140 to 165 atoms): 178 to 287 s each on 16 vCPUs (AMD EPYC, Intel Xeon).", "RPBE single point on a slab in our DFT code, with a search for lower electronic states, 2 runs (140 to 165 atoms): 131 to 193 s each on 16 vCPUs (AMD EPYC, Intel Xeon).", "rev-vdW-DF2 relaxation of a held top in our DFT code, with the learned potential PET-MAD choosing the steps (165 atoms): 198 s on 16 vCPUs (AMD EPYC).", "rev-vdW-DF2 force constants of an adsorbate by finite differences in our DFT code, 5 runs (165 atoms): 1,447 to 4,075 s each on 16 vCPUs (AMD EPYC, Intel Xeon)."]}